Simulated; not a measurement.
{"formula": "Zn", "space_group": "P6_3/mmc", "property": "sound speeds, the Debye temperature, and rough estimates of the thermal conductivity", "method": {"name": "Christoffel's equation for sound, starting from the crystal as relaxed in r²SCAN+rVV10", "program": "dft", "run_in": "r²SCAN+rVV10", "by_quantity": ["Debye temperature, longitudinal speed of sound, transverse speed of sound: r²SCAN+rVV10, from the elastic constants"], "in_general": "The elastic constants, from strained cells in the ground state's own method, give the speeds and the Debye temperature. Cahill's model gives the conductivity of a glass, and Slack's formula a rough one for the crystal, with no scattering calculated and the anharmonicity guessed from Poisson's ratio. In our test on 51 measured crystals, with r²SCAN's elastic constants, Slack's was typically off by a factor of 2.6, either way. The ground state's own program gives the stresses. Our own scripts fit the elastic constants to them, and apply the published formulas."}, "values": {"longitudinal_sound_speed_of_a_polycrystal_in_km/s": 4.42, "shear_sound_speed_of_a_polycrystal_in_km/s": 2.48, "Debye_mean_of_the_sound_speeds_in_km/s": 2.7, "highest_sound_speed_in_any_direction_in_km/s": 5.2, "lowest_sound_speed_in_any_direction_in_km/s": 1.81, "acoustic_impedance_of_a_polycrystal_in_MRayl": 34.1, "Debye_temperature_from_the_elastic_constants_in_K": 333, "least_lattice_thermal_conductivity_at_300_K_by_Cahill's_model_in_W/(m_K)": 0.82, "lattice_thermal_conductivity_at_300_K_by_Slack's_formula_in_W/(m_K)": null}, "structure": {"cell": {"a": 2.616, "c": 4.75}, "sites": [["Zn", "2c", "1/3", "2/3", 0.25]], "relaxed_in": "r²SCAN+rVV10", "starting_structure": "a measured one from the Crystallography Open Database"}, "notes_on_the_results": {"notes": ["Sound, from the elastic constants by the DFT code's r²SCAN+rVV10: in a polycrystal 4.42 km/s lengthwise and 2.48 in shear, from a bulk modulus of 87.2 GPa, a shear modulus of 47.6 GPa and a density of 7.71 g/cm³. Its acoustic impedance is 34.1 MRayl.", "The three waves' speeds in km/s are 5.20, 3.18 and 2.56 along a; 3.15, 2.56 and 2.56 along c. Over all directions they range from 1.81 to 5.20.", "Debye temperature: 333 K, from a mean speed of 2.70 km/s, which is over the single crystal's directions and weights the slowest waves most.", "Cahill's model gives 0.82 W/(m K) at 300 K for the conductivity that its lattice would have as a glass, which is roughly the least that it could have.", "In r²SCAN+rVV10 it is a metal, whose electrons carry and scatter heat, so Slack's estimate is left out."]}, "run_times": {"this_calculation": ["r²SCAN+rVV10 relaxation in a fixed cell for the elastic constants, 4 runs (2 atoms, 16,337 k-points): from 3 s (1 step) to 22 s (2 steps) on 16 vCPUs (AMD EPYC), summing to 56 s."]}}